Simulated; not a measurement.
{"formula": "BaCu2(PO4)2", "space_group": "P-1", "property": "effective masses", "method": {"name": "r²SCAN without spin–orbit coupling or phonons, as the bare bands' conductivity masses, averaged over each edge's carriers at 300 K", "program": "The DFT code and BoltzTraP2 26.3.1"}, "notes": ["A carrier's mass is the harmonic mean over directions.", "The distance to the next band is the least at one k-point, among the states within 0.1 eV of the edge.", "The moments are held in their order, which a real crystal may have lost at 300 K. Another order, even of nearly the same energy, can halve or double a heavy mass.", "Values are capped at 50 mₑ. A heavier mass is only rough, and the interpolation's noise can make it far too light.", "Coordinates of k are in the reciprocal axes of the conventional cell.", "The remaining notes are on the crystal's structure and ground state.", "r²SCAN can choose the wrong magnetic order, or give one to a crystal that really has none."], "caution": "Some of these results are doubtful; see the notes after them.", "values": {"electron_mass_mₑ": 20, "electron_masses_by_direction_mₑ": {"at 10° from [110]": 8.3, "at 11° from [1−10]": 39, "normal to the ab plane": "over 50"}, "electron_density_of_states_mass_mₑ": 21, "effective_density_of_conduction_states_at_300_K_per_cm3": 2.4e+21, "conduction_bottom_at": "near k = (0.15, 0.12, 0.5)", "distance_to_the_next_conduction_band_of_its_spin_eV": 3.43, "hole_mass_mₑ": 5.1, "hole_masses_by_direction_mₑ": {"at 11° from [1−1−1]": 2.8, "at 17° from [110]": 5.1, "at 17° from [1−11]": 32}, "hole_density_of_states_mass_mₑ": 5.5, "effective_density_of_valence_states_at_300_K_per_cm3": 3.3e+20, "valence_top_at": "Γ", "distance_to_the_next_valence_band_of_its_spin_eV": 0.21}, "structure": {"cell": {"a": 4.759, "b": 4.82, "c": 8.101, "alpha": 87.34, "beta": 75.86, "gamma": 63.86}, "sites": [["Ba", "1a", 0, 0, 0], ["Cu", "2i", 0.3241, 0.8129, 0.4917], ["P", "2i", 0.1811, 0.394, 0.2743], ["O", "2i", 0.149, 0.7138, 0.3251], ["O", "2i", 0.1519, 0.6106, 0.6713], ["O", "2i", 0.3034, 0.333, 0.0824], ["O", "2i", 0.4243, 0.1315, 0.3626]], "relaxed_in": "r²SCAN", "starting_structure": "a calculated one from the Open Quantum Materials Database"}, "ground_state": {"method": "r²SCAN", "program": "dft", "energy_above_hull_meV_per_atom": 10, "magnetic_order": "antiferromagnetic"}, "notes_on_the_results": {"notes": ["Electrons, whose edge lies at a point near k = (0.15, 0.12, 0.5): 8.33 mₑ at 10° from [110], 38.8 at 11° from [1−10] and 210 normal to the ab plane, with a harmonic mean of 19.9. Their density-of-states mass, with all bands and valleys, is 20.8 mₑ. At the edge's own wavevector, the next band of its spin lies 4.41 eV higher. Among the states within 0.1 eV of the edge, that vertical distance falls to about 3.43 eV.", "The gap of these bands, 1.63 eV, is well under HSE06's, 3.95, but HSE06 can overstate the gaps of such compounds, so either may be the nearer.", "The remaining notes are on the crystal's structure and ground state.", "The crystal's relaxation began in space group R-3 with 13 atoms in the primitive cell, and didn't keep that symmetry.", "Without a U, the gap in r²SCAN of a compound with moments on an open d shell can be several times too narrow."], "on_the_method": {"known_error": "We have no test on magnets or on bands as narrow as its electrons' and holes', whose masses depend strongly on the functional, and whose real carriers often hop as small polarons."}}, "run_times": {"this_property": ["r²SCAN single point with band energies, 5 runs (13 atoms, 256 k-points, spin-polarised): from 27 s (bands at 1 k-point) to 74 s (bands at 320 k-points) on 16 vCPUs (AMD EPYC), summing to 4.0 min.", "BoltzTraP2, band interpolation and Boltzmann transport (13 atoms, 10 bands, 444 irreducible k-points): 9 s on 4 vCPUs (Intel Xeon).", "Together these used 65 vCPU-minutes."]}}